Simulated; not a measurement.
{"material": "MoN on 4H-SiC(0001)", "family": "contacts to silicon carbide", "design": {"semiconductor": "4H-SiC", "face": "(0001)", "contact": "MoN"}, "name": "MoN on 4H-SiC(0001)", "semiconductor": "4H-SiC", "semiconductor_face": "(0001)", "contact": "MoN", "contact_structure": "rock salt", "contact_space_group": "Fm-3m", "spin": "none, so any magnetic order is left out", "terminating_element": null, "segregated_element": null, "method": "Periodic cells of alternating semiconductor and contact, each with two interfaces and its own orientation of the contact, which takes the strain. The learned potential PET-MAD chose each cell's endings and arrangement. Our DFT code then relaxed all but the semiconductor's middle in r²SCAN (PAW, 480 eV). A barrier joins r²SCAN's Fermi level to the bulk's HSE06 band edges through the electrostatic potential in that middle, with spin–orbit coupling in the valence edge. It is the named face's, and the interface energy is the mean of that face's and the opposite one's. The interface energy is against the bulk semiconductor and a bulk supercell of the strained contact that is free to distort, at the chemical potentials given, which are in the middle of any range that is left free, and against the pure element for any added atoms. That supercell has the area in which the cell was searched, and is at least 8 Å thick. The interface energy with no reservoir has each cell at the potentials that favour it least, of those that the two crystals allow. A relaxation has settled once its forces are under 0.12 eV/Å and the next step promises under 0.03 eV, or once they are under 0.35 eV/Å and two steps have gained under 0.03 eV.", "check_against_measurements": {"summary": "This method failed its comparison with measurements on such contacts. Against 8 published barriers of cleanly laid or reacted contacts on bare 6H-SiC, it was 0.39 eV off (root mean square), and 0.18 eV too high on average. Seven more, on oxygen-covered 3C-SiC, were 0.71 eV too low. Over all 15, the difference between two contacts was 0.51 eV off, which is worse than the 0.41 eV of predicting none, and had the right sign in only 12 of 23 pairs that differ by 0.2 eV or more. Most compounds, and interface energies, are unchecked. The calculated gaps are 0.11 to 0.14 eV under the measured ones in Hara's thesis (Kyoto University). So these values are this method's, and aren't known to be a real contact's.", "properties": {}}, "notes": ["on this polar face the barrier is rough, as the potential's slope in the semiconductor's middle is followed in a straight line to the face", "every interface is clean and at 0 K; the search lets the outer 3 to 4 Å of each crystal mix, which for a reactive metal can take up most or all of the contact, as that may be only 11 Å thick", "the search is short and can miss the lowest arrangement, and the barriers have no image lowering or band bending", "the k-mesh is shifted to leave out the zone's centre, so states at a band's very edge aren't sampled; a negative barrier means that the Fermi level lies in the band, and its size is rough", "VASP supplied the band edges' small steps from the k-mesh to the true extrema, and the spin–orbit shift", "the search could add or remove outer atoms, so the element that meets the contact needn't be the one that usually ends this face"], "caution": "Some of these results are doubtful; see the notes after them.", "electron_barrier_eV": 1.56, "hole_barrier_eV": 1.57, "hse06_band_gap_eV": 3.14, "interface_energy_J_per_m2": -1.65, "interface_energy_with_no_reservoir_J_per_m2": -1.22, "values_are": "means over the cells", "cells_without_a_result": 0, "barrier_standard_error_eV": 0.27, "barrier_standard_error_is": "from the 0.27 eV by which such a contact's cells usually scatter", "chemical_potentials_against_the_elements_eV": {"Si": -0.36, "C": -0.36, "Mo": -0.08, "N": -0.08}, "cells": [{"contact_face": "(111)", "contact_strains_percent": [0.6, 0.6], "area_angstrom2": 24.6, "formula": "C24Mo15N18Si27", "electron_barrier_eV": 1.56, "hole_barrier_eV": 1.57, "interface_energy_J_per_m2": -1.65, "rough_electron_barrier_at_the_opposite_face_eV": 0.55, "k_mesh": [6, 6, 1], "largest_force_eV_per_angstrom": 0.181, "relaxation_settled": true, "thickest_mixed_layer_angstrom": 0.0, "contact_atoms": 33, "contact_atoms_over_3.6_angstrom_from_the_semiconductors": 20, "structure_from_the_learned_potential": {"lattice_angstrom": [[0.0, 5.327, 0.0], [-4.614, -2.664, 0.0], [-1.649, 0.838, 35.47]], "species": ["N", "N", "Mo", "Mo", "Mo", "N", "N", "N", "N", "Si", "Si", "Si", "C", "C", "C", "Si", "Si", "Si", "C", "C", "C", "Si", "Si", "Si", "C", "C", "C", "Si", "Si", "Si", "C", "C", "C", "Si", "Si", "Si", "C", "C", "C", "Si", "Si", "Si", "C", "C", "C", "Si", "Si", "Si", "C", "C", "C", "Si", "Si", "Si", "C", "C", "C", "Si", "Si", "Si", "N", "N", "N", "Mo", "Mo", "Mo", "N", "N", "N", "Mo", "Mo", "Mo", "N", "N", "N", "Mo", "Mo", "Mo", "N", "N", "N", "Mo", "Mo", "Mo"], "cartesian_positions_angstrom": [[-4.673, -0.847, -13.707], [-1.526, -0.966, -13.708], [-0.024, 3.532, -12.5], [-3.101, -1.714, -12.526], [-1.5, 0.83, -12.53], [-3.062, 1.784, -11.71], [-0.122, 3.479, -10.202], [-3.079, -1.629, -10.211], [-1.41, 0.808, -10.21], [-3.072, 1.775, -9.932], [-1.539, 4.438, -9.705], [-4.614, -0.89, -9.704], [-3.075, 1.775, -7.96], [-1.54, 4.438, -7.848], [-4.615, -0.89, -7.848], [-4.6, 0.895, -7.238], [-1.552, 0.895, -7.237], [-3.076, 3.534, -7.237], [-1.547, 0.892, -5.353], [-3.076, -1.784, -5.353], [-4.606, 0.892, -5.354], [-4.614, -0.888, -4.723], [-1.538, 4.439, -4.723], [-3.077, 1.776, -4.711], [-4.614, -0.888, -2.836], [-1.538, 4.44, -2.836], [-3.076, 1.776, -2.836], [-3.076, 0.0, -2.205], [0.0, 0.0, -2.205], [-1.538, 2.664, -2.205], [-3.076, 0.0, -0.312], [0.0, 0.0, -0.312], [-1.538, 2.664, -0.312], [-4.614, -0.888, 0.312], [-1.538, 4.44, 0.312], [-3.076, 1.776, 0.312], [-4.614, -0.888, 2.199], [-1.538, 4.44, 2.199], [-3.076, 1.776, 2.199], [-1.538, 0.888, 2.83], [-3.076, -1.776, 2.83], [-4.614, 0.888, 2.83], [-1.537, 0.887, 4.727], [-3.074, -1.774, 4.727], [-4.615, 0.89, 4.727], [-4.614, -0.887, 5.346], [-1.538, 4.44, 5.357], [-3.076, 1.777, 5.345], [-3.075, 1.778, 7.232], [-4.614, -0.886, 7.232], [-1.537, 4.442, 7.256], [-1.538, 2.649, 7.87], [-4.599, 2.674, 7.87], [-3.09, 0.01, 7.87], [-1.537, 2.641, 9.768], [-3.097, 0.016, 9.768], [-4.59, 2.68, 9.768], [-1.537, 4.443, 10.259], [-3.074, 1.779, 10.445], [-4.612, -0.884, 10.445], [-1.535, 4.444, 11.968], [-3.077, 1.779, 12.206], [-4.614, -0.881, 12.206], [-0.182, 3.665, 13.289], [-1.532, 0.672, 13.292], [-2.887, 3.665, 13.294], [-3.228, 0.072, 14.567], [-1.562, 2.501, 14.57], [-4.456, 2.766, 14.567], [-3.103, 1.713, 15.996], [-4.682, -0.861, 15.996], [-1.524, 4.449, 15.413], [-1.553, 0.662, 17.023], [-2.941, 3.64, 16.761], [-4.829, 1.002, 17.037], [-4.467, 2.757, 18.205], [-1.69, 2.57, 18.053], [-3.238, -0.071, 18.057], [-3.078, 1.606, 19.468], [-4.772, -0.785, 19.464], [-1.537, 4.453, 19.338], [-1.506, 0.736, 20.735], [-3.45, 3.352, 20.606], [-4.743, 1.008, 20.733]]}, "structure_relaxed_in_r2scan": {"lattice_angstrom": [[0.0, 5.327, 0.0], [-4.614, -2.664, 0.0], [-1.529, 0.898, 35.52]], "species": ["N", "N", "Mo", "Mo", "Mo", "N", "N", "N", "N", "Si", "Si", "Si", "C", "C", "C", "Si", "Si", "Si", "C", "C", "C", "Si", "Si", "Si", "C", "C", "C", "Si", "Si", "Si", "C", "C", "C", "Si", "Si", "Si", "C", "C", "C", "Si", "Si", "Si", "C", "C", "C", "Si", "Si", "Si", "C", "C", "C", "Si", "Si", "Si", "C", "C", "C", "Si", "Si", "Si", "N", "N", "N", "Mo", "Mo", "Mo", "N", "N", "N", "Mo", "Mo", "Mo", "N", "N", "N", "Mo", "Mo", "Mo", "N", "N", "N", "Mo", "Mo", "Mo"], "cartesian_positions_angstrom": [[-4.659, -0.878, -13.704], [-1.548, -0.933, -13.703], [-0.014, 3.542, -12.554], [-3.072, -1.751, -12.572], [-1.514, 0.88, -12.57], [-3.074, 1.778, -11.701], [-0.137, 3.475, -10.206], [-3.081, -1.615, -10.21], [-1.395, 0.801, -10.21], [-3.071, 1.775, -9.931], [-1.54, 4.437, -9.698], [-4.615, -0.886, -9.699], [-3.077, 1.778, -7.955], [-1.54, 4.438, -7.841], [-4.614, -0.889, -7.842], [-4.601, 0.896, -7.241], [-1.553, 0.896, -7.242], [-3.078, 3.535, -7.237], [-1.544, 0.89, -5.354], [-3.079, -1.784, -5.348], [-4.609, 0.892, -5.353], [-4.616, -0.887, -4.723], [-1.54, 4.438, -4.723], [-3.076, 1.774, -4.714], [-4.614, -0.888, -2.836], [-1.538, 4.44, -2.836], [-3.076, 1.776, -2.836], [-3.076, 0.0, -2.205], [0.0, 0.0, -2.205], [-1.538, 2.664, -2.205], [-3.076, 0.0, -0.312], [0.0, 0.0, -0.312], [-1.538, 2.664, -0.312], [-4.614, -0.888, 0.312], [-1.538, 4.44, 0.312], [-3.076, 1.776, 0.312], [-4.614, -0.888, 2.199], [-1.538, 4.44, 2.199], [-3.076, 1.776, 2.199], [-1.538, 0.888, 2.83], [-3.076, -1.776, 2.83], [-4.614, 0.888, 2.83], [-1.539, 0.886, 4.72], [-3.076, -1.776, 4.72], [-4.615, 0.887, 4.719], [-4.615, -0.889, 5.347], [-1.539, 4.439, 5.354], [-3.077, 1.775, 5.346], [-3.076, 1.775, 7.225], [-4.615, -0.889, 7.227], [-1.54, 4.439, 7.245], [-1.539, 2.649, 7.87], [-4.602, 2.669, 7.87], [-3.09, 0.007, 7.87], [-1.54, 2.639, 9.76], [-3.095, 0.009, 9.76], [-4.598, 2.675, 9.759], [-1.538, 4.438, 10.262], [-3.08, 1.774, 10.429], [-4.615, -0.889, 10.431], [-1.527, 4.446, 11.964], [-3.076, 1.777, 12.196], [-4.614, -0.89, 12.196], [-0.163, 3.652, 13.275], [-1.534, 0.695, 13.273], [-2.888, 3.659, 13.261], [-3.233, 0.006, 14.614], [-1.615, 2.526, 14.612], [-4.489, 2.738, 14.67], [-3.073, 1.663, 15.914], [-4.711, -0.823, 15.912], [-1.535, 4.442, 15.346], [-1.514, 0.649, 17.124], [-3.042, 3.577, 16.894], [-4.812, 1.036, 17.129], [-4.502, 2.734, 18.359], [-1.71, 2.503, 17.987], [-3.305, -0.06, 17.99], [-2.969, 1.654, 19.522], [-4.673, -0.725, 19.521], [-1.553, 4.438, 19.446], [-1.38, 0.789, 20.706], [-3.274, 3.442, 20.586], [-4.626, 1.08, 20.708]]}}], "notes_on_the_results": {"notes": ["at this strain the contact's ideal crystal is unstable, and distorts in the cell as it does in the bulk; the interface energy is rough, since a thin film needn't distort just as that bulk does, and each 0.03 eV an atom between them is worth about 0.3 J/m², or 20% of the interface energy", "a negative interface energy may mean that the two crystals gain by reacting, or may come from where a free chemical potential was put in its range. The barrier is that of the arrangements found, and another search could give a different one", "the search could add or remove atoms at the chemical potentials given, as if from a reservoir, and the interface energy includes what that gained; had the two crystals been their only source, with pure elements left over, the same cells would give −1.22 J/m², or less if those elements reacted in turn", "the learned potential has this contact's own cell up to 44% from r²SCAN's, so its choice of cells is less sure"]}, "run_times": ["structure search with the learned potential PET-MAD, 2 runs (84 to 194 atoms): 639 to 1,139 s each on 16 vCPUs (AMD EPYC).", "r²SCAN relaxation in our DFT code (84 atoms): 373 s on 16 vCPUs (AMD EPYC).", "r²SCAN single point in our DFT code (84 atoms): 187 s on 16 vCPUs (AMD EPYC).", "relaxation of the strained bulk contact with the learned potential PET-MAD (2 atoms): 14 s on 4 vCPUs (Intel Xeon).", "relaxations of a shaken bulk supercell with the learned potential PET-MAD (24 atoms): 31 s on 16 vCPUs (Intel Xeon).", "r²SCAN relaxation of a bulk supercell of the contact in our DFT code (24 atoms): 60 s on 16 vCPUs (Intel Xeon).", "r²SCAN single point of a bulk supercell of the contact in our DFT code, 2 runs (24 atoms): 8 to 21 s each on 16 vCPUs (AMD EPYC).", "r²SCAN single points of the bulk references in our DFT code (2 atoms): 6 s on 16 vCPUs (AMD EPYC)."]}